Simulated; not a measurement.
{"step": "SiH2I2* → SiH2I* + I*", "covered_by": "Si*, 21 in the cell, or 13.7 a nm²", "face": "NbSi₂(10-12)", "about": "Part of a network of reactions for the thermal atomic layer deposition of NbSi2 on itself. The slab was cut from the crystal at rev-vdW-DF2's lattice (a = 4.810, c = 6.607 Å), and is 7.6 Å thick, with its lowest 52% of atoms held and Si outermost. In rev-vdW-DF2 it had the lowest surface energy, by only 1 to 3%, of 24 endings of 6 low-index faces that aren't polar, each in its smallest cell, at chemical potentials midway between those of the film's equilibria with its two neighbouring solids. In rev-vdW-DF2's tests of this slab with Cl, CO and an adatom, a finer k-mesh than the energies' moved an energy of adsorption by up to 0.006 eV (0.5%), a wider cell (where the site was the same) by 0.01 eV (1.0%), and more held layers by 0.03 eV (2.5%), where the percentages are of those energies' mean size.", "method": "Plane-wave PAW DFT in our DFT code. rev-vdW-DF2 made the structures and vibrations, from starts that learned potentials proposed, and r²SCAN+rVV10, optB88-vdW and RPBE are single points on those structures. optB88-vdW is close kin to rev-vdW-DF2, so their agreement shows little. RPBE has no dispersion, so it binds large fragments too weakly, to the slab and to each other. A star marks what is adsorbed. Energies are electronic, with no zero-point energy unless they say so. PET-MAD ran with D3 dispersion. The slab is Nb27Si60, with its lowest 45 atoms held, in a cell of 1.53 nm² by 27.5 Å, with a dipole correction. Its k-mesh is 2×2 shifted for structures and 3×3 shifted for energies, which are extrapolated from a Gaussian smearing of 0.2 eV. Each energy had a search for lower electronic states. rev-vdW-DF2's also tested for a magnet, and the other methods have spin only where it found one. In a bond or a structure the slab's atoms are marked (s) and the layer's (l), and z is from the slab's highest atom under the layer alone. Atoms count as bonded within 1.22 times the sum of their covalent radii plus 0.1 Å, and hollows of different stacking aren't told apart. Wavenumbers are with the slab held still, so by the reduced mass the stretch of a bond to one of its atoms is too low, by up to about half where that atom is much the lighter. The layer is held still too, so the stretch of a heavy atom's bond to one of its light atoms can be several times too low. The layer serves as the surface. Its atoms stay near their places in the lowest arrangement found in which all touch the slab, and none of the slab's moves by over about 1.8 Å. Each energy is taken against that layer alone. Whatever the equation names is added to the whole layer. Whether such a layer would form, or last at a process's temperature, isn't tested here. Each reactant and product is at its lowest found, in a cell of its own with the whole layer. But SiH2I2* was sought by landing the free molecule, so a lower form may lie behind a barrier. A path may pass through such a form, and the values still count from the given one.", "the_layer_alone_in_rev-vdW-DF2": {"copies_by_their_bonds": {"Si to 1 Nb and 1 Si": 9, "Si to 1 Si": 4, "Si to 2 Nb and 2 Si": 2, "Si to 1 Nb and 3 Si": 2, "Si to 1 Nb and 2 Si": 2, "Si to 2 Nb and 1 Si": 1, "Si to 2 Si": 1}, "contacts_of_bonding_length_between_copies": {"Si–Si": 29}}, "search": "The learned potential PET-MAD began 18 scans and 40 guesses with the bonds half made, and refined the lowest. DFT tried 3 of its lowest paths, and a lower one may exist. Moves between sites are taken to be faster than the step.", "known_errors": ["Against 15 barriers of small molecules on Ru, Rh, Ir and NiAl, derived from measurements (three are those of functionals that match molecular beams, one of them RPBE), the mean absolute error was 0.41 eV (46% of the mean size) in rev-vdW-DF2, 0.50 (55%) in r²SCAN+rVV10, 0.35 (39%) in optB88-vdW and 0.16 (18%) in RPBE. On average rev-vdW-DF2 put the 7 from the gas 0.56 eV (77%) too low, the 5 splittings on the surface 0.29 eV (31%) too low and the 3 recombinations 0.28 eV (22%) too high. In rev-vdW-DF2, 29 differences between them of over 0.2 eV (0.87 on average) were 58% off, and 86% had the right sign. So rev-vdW-DF2 missed our pass mark (0.2 eV and 25%, with differences under 50% off and 85% right in sign). RPBE met it. Trends between faces are barely tested. No measured case had a halogen, a precursor or a large ligand, or was on Mo or a silicide.", "That check is of clean faces. Among spectators only two values were checked, water's binding among O on Ru and CO's barrier to burning among O on Rh (with 0.44 of a layer, against the measured 0.5), and the mean absolute error was 0.18 eV (20% of the mean size) in rev-vdW-DF2, 0.33 (37%) in r²SCAN+rVV10, 0.18 (21%) in optB88-vdW and 0.27 (30%) in RPBE. These are too few for a pass.", "A lower arrangement may exist. A fragment that is no step's reactant has seldom had such a start.", "Of 161 random states and tops on covered faces, a search twice as long from another seed found one lower by over 0.1 eV for 29 (18%), by 1.12 eV at most, and only a higher one for 25. It found one for 1 of the 2 that had none.", "In 14 random cases with no spin in the narrower cells, VASP's r²SCAN+rVV10 gave the saddles' heights over their two ends within 0.008 eV of this program's on average (1.0% of their mean size), and 0.04 eV at worst."], "outcome": "The top is a saddle that was converged on DFT's forces, with a negative curvature along its mode. DFT relaxations from its two sides gave the structures before and after it. Those could stop at 0.05 eV/Å, so either may be a shelf and no true minimum.", "top_above_the_reactants_eV": {"covered": {"rev-vdW-DF2": 0.2, "r²SCAN+rVV10": 0.26, "optB88-vdW": 0.25, "RPBE": 0.43, "range": "0.23 eV, 81% of their mean size (0.06 eV without RPBE)"}, "clean": {"rev-vdW-DF2": 0.02, "r²SCAN+rVV10": 0.0, "optB88-vdW": 0.02, "RPBE": 0.06}}, "top_above_the_free_molecule_eV": {"covered": {"rev-vdW-DF2": -0.46, "r²SCAN+rVV10": -0.37, "optB88-vdW": -0.52, "RPBE": 0.72, "range": "1.24 eV, 240% of their mean size (0.15 eV without RPBE)", "signs": "differ, but only by RPBE's"}, "clean": {"rev-vdW-DF2": -1.55, "r²SCAN+rVV10": -1.6, "optB88-vdW": -1.48, "RPBE": -0.3}}, "top_above_the_products_eV": {"covered": {"rev-vdW-DF2": 1.29, "r²SCAN+rVV10": 1.56, "optB88-vdW": 1.47, "RPBE": 1.62, "range": "0.33 eV, 22% of their mean size (0.27 eV without RPBE)"}, "clean": {"rev-vdW-DF2": 0.84, "r²SCAN+rVV10": 0.86, "optB88-vdW": 0.71, "RPBE": 0.87}}, "reaction_energy_eV": {"covered": {"rev-vdW-DF2": -1.09, "r²SCAN+rVV10": -1.3, "optB88-vdW": -1.22, "RPBE": -1.19, "range": "0.21 eV, 17% of their mean size (0.21 eV without RPBE)", "signs": "agree"}, "clean": {"rev-vdW-DF2": -0.83, "r²SCAN+rVV10": -0.85, "optB88-vdW": -0.69, "RPBE": -0.81}}, "rise_of_the_top_from_the_clean_face_eV": {"rev-vdW-DF2": 1.09, "r²SCAN+rVV10": 1.23, "optB88-vdW": 0.96, "RPBE": 1.02, "range": "0.27 eV, 25% of their mean size (0.27 eV without RPBE)", "signs": "agree"}, "rates": {"about": "By transition-state theory, at kT/h over the highest in free energy of the top and the two sides, with no tunnelling, diffusion or count of equivalent paths. Where two fragments meet, a constant is per site, and is to be multiplied by both coverages. The adsorbate's atoms vibrate harmonically on a rigid slab, with imaginary modes and those under 50 cm⁻¹ raised to that, which understates the entropy of what is loosely bound. They leave out the layer's own vibrations and the entropy of its arrangements.", "°C": [200, 300, 400], "forward": {"rev-vdW-DF2_zero_point_change_to_the_top_eV": -0.03, "rev-vdW-DF2_prefactor_over_the_top_at_300_°C_per_s": "1.6e+12", "log10_rate_constant_per_s": {"rev-vdW-DF2": [10.4, 10.7, 11.0], "r²SCAN+rVV10": [9.7, 10.2, 10.5], "optB88-vdW": [9.9, 10.3, 10.6], "RPBE": [7.9, 8.7, 9.2], "range": [2.5, 2.0, 1.8], "range_without_RPBE": [0.7, 0.5, 0.5]}}, "backward": {"rev-vdW-DF2_zero_point_change_to_the_top_eV": -0.02, "rev-vdW-DF2_prefactor_over_the_top_at_300_°C_per_s": "2.2e+12", "log10_rate_constant_per_s": {"rev-vdW-DF2": [-1.2, 1.2, 2.8], "r²SCAN+rVV10": [-4.1, -1.2, 0.8], "optB88-vdW": [-3.1, -0.4, 1.5], "RPBE": [-4.7, -1.7, 0.4], "range": [3.5, 2.9, 2.4], "range_without_RPBE": [2.9, 2.4, 2.0]}}, "from_the_gas": {"about": "Of an ideal gas that is trapped at every collision, and then either leaves or takes this step, on 15 sites a nm².", "collisions_per_site_and_s_at_10_Pa": [4800.0, 4400.0, 4000.0], "log10_chance_per_collision": {"rev-vdW-DF2": [-0.3, -0.8, -1.2], "r²SCAN+rVV10": [-1.0, -1.5, -1.8], "optB88-vdW": [-0.1, -0.4, -0.7], "RPBE": [-12.6, -11.1, -10.0], "range": [12.5, 10.7, 9.3], "range_without_RPBE": [0.9, 1.1, 1.1]}}}, "in_rev-vdW-DF2": {"apart": {"SiH2I2*": "no bond to the slab", "I*": "I to 1 Si", "SiH2I*": "Si to 1 Si"}, "along_the_path": {"before": {"eV_against_the_top_on_the_structures_mesh": -0.17, "parting_Si2–I5_Å": 2.47, "bonded": "no bond to the slab"}, "top": {"eV_against_the_top_on_the_structures_mesh": 0.0, "parting_Si2–I5_Å": 2.68, "bonded": "Si to 1 Si"}, "after": {"eV_against_the_top_on_the_structures_mesh": -0.94, "parting_Si2–I5_Å": 3.78, "bonded": "Si to 1 Si; I to 1 Si"}}, "at_the_top": {"bonds_to_the_slab_Å": {"Si2–Si(l)": [2.65]}, "own_bonds_Å": {"I1–Si2": 2.48, "Si2–H3": 1.49, "Si2–H4": 1.5, "Si2–I5": 2.68}, "bader_charge_e": -0.19, "bader_charges_e": {"I1": -0.49, "Si2": 2.0, "H3": -0.61, "H4": -0.62, "I5": -0.47}, "work_function_eV": {"the_layer_alone": 4.68, "with_it": 5.01}, "wavenumbers_cm-1": "67i 17 27 32 58 75 108 175 316 506 598 677 781 2035 2143", "structure_Å": "I1 0.00 0.00 4.91; Si2 -0.94 1.65 3.31; H3 -2.33 2.09 3.62; H4 -0.11 1.80 2.08; I5 0.13 3.95 4.17; Si(l) -1.94 -0.13 1.61"}}, "notes": ["SiH2I2* is bound differently on the clean face (I to 2 Nb and 1 Si; Si to 1 Si; I to 1 Nb), so the two faces' values are of unlike states.", "SiH2I2* is taken as it lands from the gas, with no full bond from its Si to the slab. A form with one may be much lower, and may be the one in which it lands on another face.", "In RPBE the reactant lies above the free molecule at this structure, so barriers and rates from that state mean little there."], "doubts": ["Some of these results are doubtful; see the notes after them."], "notes_on_the_results": {"doubts": ["In rev-vdW-DF2 3 of 5 starts of SiH2I2* on the clean face didn't stay as they were. The lowest of those became SiHI* + H* + I*, 0.62 eV below the given state, which may be short-lived.", "On PET-MAD 29 of 112 starts of SiH2I2* on the clean face broke up, so it may split as it lands. Its state is only the lowest that stayed whole.", "I* moves an atom of the slab or the layer by 1.17 Å, so it doesn't simply lie on the face as that was cut.", "SiH2I* on the clean face is 0.26 eV higher in rev-vdW-DF2 in the lowest pose found with no bond past the usual limit."]}, "run_times": ["a search for a fragment's layers with the learned potential PET-MAD (120 atoms): 4,608 s on 16 vCPUs (AMD EPYC).", "anneals by molecular dynamics, and relaxations with a learned potential, and not DFT (108 atoms): 109 s on one shared H100.", "relaxations with a learned potential, and not DFT (108 atoms): 1 s on one shared H100.", "rev-vdW-DF2 relaxation of a slab in our DFT code, 5 runs (108 atoms): 69 to 102 s each on 16 vCPUs (AMD EPYC).", "rev-vdW-DF2 single point on a slab in our DFT code, with a search for lower electronic states, 4 runs (108 to 113 atoms): 25 to 494 s each on 16 vCPUs (AMD EPYC, Intel Xeon).", "a search for a fragment's poses with the learned potential PET-MAD (113 atoms): 745 s on 16 vCPUs (Intel Xeon).", "a search for a step's saddles with the learned potential PET-MAD (113 atoms): 1,361 s on 16 vCPUs (Intel Xeon).", "rev-vdW-DF2 search for a saddle and its ends in our DFT code, with the learned potential PET-MAD choosing the steps (113 atoms): 2,248 s on 16 vCPUs (Intel Xeon).", "r²SCAN+rVV10 single point on a slab in our DFT code, with a search for lower electronic states, 2 runs (108 to 113 atoms): 174 to 526 s each on 16 vCPUs (AMD EPYC, Intel Xeon).", "optB88-vdW single point on a slab in our DFT code, with a search for lower electronic states, 2 runs (108 to 113 atoms): 59 to 140 s each on 16 vCPUs (AMD EPYC, Intel Xeon).", "RPBE single point on a slab in our DFT code, with a search for lower electronic states, 2 runs (108 to 113 atoms): 81 to 109 s each on 16 vCPUs (AMD EPYC, Intel Xeon).", "rev-vdW-DF2 force constants of an adsorbate by finite differences in our DFT code (113 atoms): 623 s on 16 vCPUs (AMD EPYC)."]}